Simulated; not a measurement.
{"formula": "Ca3Ni7Pt2", "space_group": "R-3m", "property": "Bader charges", "method": {"name": "r²SCAN, with Bader's analysis of the density", "program": "our DFT code", "known_error": "In our tests on over 100 crystals, our DFT code's and VASP's mean charges of an element differed by 0.01 e in the median, and by about 0.3 e at most, in perchlorates, where our DFT code's match a calculation with all the electrons."}, "notes": ["Sites are numbered by element in the order of the structure's list, and are given only where an element's atoms differ by 0.05 e or more.", "A Bader charge is not an oxidation state: in a salt it's usually smaller, and in an alloy it also counts how the atoms share the space.", "Our own script averages the atoms' charges, and gives any maximum of the density on a bond between two like atoms of a non-metal or metalloid to those atoms.", "Electrons between the atoms, as in an electride, count as an atom's unless the density has a maximum there.", "The values leave out spin–orbit coupling.", "The remaining notes are on the crystal's structure and ground state.", "r²SCAN can give a metal moments that are too large, or that the real one lacks, and can choose the wrong order."], "structure": {"cell": {"a": 5.047, "c": 24.769}, "sites": [["Ca", "3a", 0, 0, 0], ["Ca", "6c", 0, 0, 0.1405], ["Ni", "3b", 0, 0, 0.5], ["Ni", "18h", 0.1647, 0.8353, 0.4179], ["Pt", "6c", 0, 0, 0.3315]], "relaxed_in": "r²SCAN", "starting_structure": "a calculated one from the Open Quantum Materials Database"}, "values": {"mean_charges_e": {"Ca": 1.32, "Ni": -0.34, "Pt": -0.78}, "charges_of_unlike_sites_e": {"Ca1": 1.39, "Ca2": 1.28, "Ni1": -0.55, "Ni2": -0.31}, "mean_basin_volumes_Å3": {"Ca": 12.5, "Ni": 15.1, "Pt": 19.4}}, "ground_state": {"method": "r²SCAN", "program": "our DFT code", "energy_above_hull_meV_per_atom": 118, "magnetic_order": "ferromagnetic"}, "run_times": {"this_property": ["Our DFT code, r²SCAN single point with Bader charges (12 atoms, 512 k-points, spin-polarised): 47 s on 16 vCPUs (Intel Xeon)."]}}